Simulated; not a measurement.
{"formula": "K2Fe2Cl7", "space_group": "C2/m", "property": "altermagnetism and spin splitting", "method": {"name": "r²SCAN+U+rVV10 (U = 2.5 eV on Fe)", "program": "dft", "known_error": "Its classing of a given order agreed with a second analysis for all 137 antiferromagnets in our tests, so it is as sure as the calculated order and structure."}, "notes": ["The remaining notes are on the crystal's structure and ground state.", "In our tests on five chlorides and bromides, the gap in r²SCAN with a U was up to 1.5 eV too narrow.", "r²SCAN+U+rVV10 can choose the wrong magnetic order, or give one to a crystal that really has none."], "structure": {"cell": {"a": 9.529, "b": 11.173, "c": 6.544, "beta": 97.72}, "sites": [["K", "4g", 0, 0.2764, 0], ["Fe", "4i", 0.2424, 0, 0.4436], ["Cl", "2c", 0, 0, 0.5], ["Cl", "4i", 0.3682, 0, 0.7559], ["Cl", "8j", 0.2616, 0.1668, 0.2611]], "relaxed_in": "r²SCAN+U+rVV10 (U = 2.5 eV on Fe)", "starting_structure": "a calculated one from the Alexandria database"}, "values": {"is_altermagnet": false, "largest_spin_moment_within_a_sphere_μB": 3.72}, "ground_state": {"method": "r²SCAN+U+rVV10", "program": "dft", "energy_above_hull_meV_per_atom": 98, "magnetic_order": "antiferromagnetic"}, "notes_on_the_results": {"notes": ["In the calculated order, spins are parallel out to 5.63 Å, and opposed in all of the Fe–Fe pairs at 6.54 Å and in all at 6.92 Å. The real crystal's pattern can be another.", "It isn't an altermagnet, since a translation takes one spin's atoms to the other's, which makes the two spins' bands the same at every k-point. None of the orders that were searched is one."]}}